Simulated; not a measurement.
{"formula": "SrCaTiO4", "space_group": "I4mm", "property": "elastic stiffness", "method": {"name": "r²SCAN, from the stresses under small strains with the atoms relaxed, at 0 K", "program": "dft", "known_error": "In our tests of r²SCAN on semiconductors and insulators without moments, the bulk modulus was typically 6% from the measured one (167 crystals), and the shear modulus 4%, mostly too high (57)."}, "notes": ["The remaining notes are on the crystal's structure and ground state.", "The gap in r²SCAN is typically 20 to 30% too narrow, by our tests."], "caution": "Some of these results are doubtful; see the notes after them.", "structure": {"cell": {"a": 3.854, "c": 12.252}, "sites": [["Sr", "2a", 0, 0, 0], ["Ca", "2a", 0, 0, 0.2915], ["Ti", "2a", 0, 0, 0.649], ["O", "2a", 0, 0, 0.4819], ["O", "2a", 0, 0, 0.806], ["O", "4b", 0, 0.5, 0.1496]], "relaxed_in": "r²SCAN", "starting_structure": "a calculated one from the Alexandria database"}, "values": {"bulk_modulus_GPa": null, "shear_modulus_GPa": null, "young_modulus_GPa": null, "poisson_ratio": null, "elastically_stable": null, "elastic_constants_GPa": null, "density_g_per_cm3": 4.37}, "ground_state": {"method": "r²SCAN", "program": "dft", "energy_above_hull_meV_per_atom": 53, "magnetic_order": "none"}, "notes_on_the_results": {"notes": ["Two cells with opposite strains lie on average 0.07 meV per atom lower than they would if their stress were linear in the strain, so the stresses give no reliable elastic constants. That happens where the structure is a shallow saddle at 0 K, so that a small strain of either sign tips its atoms off their places.", "A linear fit to the stresses all the same gives, in GPa, C₁₁ = 275, C₁₂ = 60.8, C₁₃ = 90.4, C₃₃ = 267, C₄₄ = 49.1, C₆₆ = 83.6 (atoms relaxed under strains of about 1%, x along a and y in the plane of a and b). Hill's mean of those gives a bulk modulus of 144 GPa and a shear modulus of 71.2 GPa. These numbers may be far off, and don't count as results."]}, "run_times": {"this_property": ["r²SCAN relaxation in a fixed cell for the elastic constants, 2 runs (7 atoms, 243 k-points): 13 s (6 steps) and 15 s (7 steps) on 16 vCPUs (AMD EPYC).", "r²SCAN relaxation in a fixed cell for the elastic constants, 3 runs (7 atoms, 243 k-points): from 9 s (3 steps) to 20 s (5 steps) on 4 vCPUs (AMD EPYC), summing to 47 s.", "Together these used 11 vCPU-minutes."]}}